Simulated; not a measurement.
{"formula": "Mg2CuAl3", "space_group": "P6_3/mmc", "property": "relaxed structure and formation energy", "method": {"name": "r²SCAN", "program": "dft", "known_error": "On alloys and other crystals with few anions or none in our tests, it missed measured formation enthalpies by 0.05 eV per atom and volumes by 1.5% on average. Its competing phases and elements may have used any of our builds. Put on one zero, their energies agreed within 0.13 meV per atom in nine of ten, but about one magnetic run in fifty ended in another state."}, "notes": ["A learned potential took the relaxation's first steps, and DFT finished it. No distortion of lower symmetry was looked for, except any that an order of spins or orbitals brings, so the crystal may be unstable against one.", "The hull is built from a list of measured and predicted phases of these elements, in the same method. Most of those were relaxed by a learned potential and then loosely by DFT, which in a few left the potential's cell as it was.", "In our tests the cohesive energies of 22 transition metals missed by 0.4 eV per atom on average, and a compound carries its elements' errors in proportion.", "The states at the Fermi level are averaged over about 0.1 eV.", "The formation energy is relative to hcp Mg, fcc Cu and fcc Al.", "Our list of phases has no other structure of this formula, so none was compared."], "values": {"formation_energy_eV_per_atom": -0.119, "energy_above_hull_meV_per_atom": 15, "cohesive_energy_eV_per_atom": 3.13, "band_gap_eV": 0.0, "states_at_fermi_level_per_eV_per_atom": 0.34, "unenhanced_sommerfeld_coefficient_mJ_per_K2_per_mol_of_atoms": 0.79, "density_g_per_cm3": 3.18, "volume_Å3_per_atom": 16.83, "magnetic_order": "none", "dimensions_of_bonding": 3, "is_polar": false, "nearest_neighbours_Å": {"Cu–Al": 2.57, "Mg–Al": 2.99}, "neighbours": {"Mg": "9 Al (3 at 2.99 and 6 at 3.07 Å), 4 Mg (1 at 3.06 and 3 at 3.25 Å) and 3 Cu at 3.12 Å", "Cu": "6 Al at 2.57 Å and 6 Mg at 3.12 Å [icosahedron]", "Al": "2 Cu at 2.57 Å, 4 Al (2 at 2.66 and 2 at 2.68 Å) and 6 Mg (2 at 2.99 and 4 at 3.07 Å) [icosahedron]"}, "lowest_mixture_of_other_formulas": [{"formula": "MgCuAl2", "space_group": "Cmcm", "share_of_atoms": 0.667, "formation_energy_eV_per_atom": -0.192, "structure_is_from": "the Materials Project"}, {"formula": "Mg3Al2", "space_group": "P4_132", "share_of_atoms": 0.208, "formation_energy_eV_per_atom": -0.018, "structure_is_from": "OQMD"}, {"formula": "MgAl2", "space_group": "P6_3/mmc", "share_of_atoms": 0.125, "formation_energy_eV_per_atom": -0.012, "structure_is_from": "the Materials Project"}], "energy_above_that_mixture_meV_per_atom": 15}, "structure": {"cell": {"a": 5.337, "c": 8.186}, "sites": [["Mg", "4f", "1/3", "2/3", 0.0634], ["Cu", "2a", 0, 0, 0], ["Al", "6h", 0.8326, 0.6652, 0.25]], "relaxed_in": "r²SCAN", "before_relaxation": {"source": "a calculated one from the Alexandria database", "space_group": "P6_3/mmc", "cell": {"a": 5.38, "c": 8.284}, "sites": [["Mg", "4f", "1/3", "2/3", 0.0633], ["Cu", "2a", 0, 0, 0], ["Al", "6h", 0.8322, 0.6644, 0.25]]}}, "notes_on_the_results": {"notes": ["The relaxed crystal is itself among the listed phases, one from Alexandria.", "No moments survive from a start with parallel spins."]}, "run_times": {"relaxation_and_ground_state": ["The learned potential PET-MAD, first guess at the structure, which DFT may not use (12 atoms): 13 s on 4 vCPUs (Intel Xeon).", "r²SCAN single point, 4 runs (12 atoms): from 7 s (75 k-points, spin-polarised) to 14 s (600 k-points) on 4 vCPUs (AMD EPYC), summing to 41 s.", "r²SCAN relaxation, 2 runs (12 atoms, 4 steps): 6 s (245 k-points) and 9 s (600 k-points) on 16 vCPUs (AMD EPYC).", "r²SCAN single point with band energies (12 atoms, 320 k-points, bands at 95 k-points): 8 s on 16 vCPUs (AMD EPYC).", "Together these used 9.7 vCPU-minutes."]}}